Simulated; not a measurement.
{"formula": "NiCrO4·H2O", "space_group": "C2/c", "property": "refractive index and optical absorption", "method": {"name": "r²SCAN+U by independent particles, moved to HSE06's gap, without excitons, local fields, phonons or spin–orbit coupling", "program": "dft", "known_error": "We have no test on magnets, and in our tests on 54 other crystals with direct gaps over 1.2 eV, it missed the refractive index measured below the gap by 3% on average."}, "notes": ["In a magnet one shift for all transitions is crude, and those within an ion's own shell, which colour many such crystals, are missing.", "The onsets share the error of HSE06's gap. In our tests on 44 magnetic insulators of 3d metals, HSE06 missed the measured gap, mostly an edge of absorption, by 0.7 eV on average, and was usually too wide.", "Coordinates of k are in the reciprocal axes of the conventional cell.", "The remaining notes are on the crystal's structure and ground state.", "In our tests on oxides of divalent Mn or Ni, the gap in r²SCAN with a U was mostly too narrow, by up to 1.8 eV.", "r²SCAN+U can choose the wrong magnetic order, or give one to a crystal that really has none."], "values": {"refractive_index_at_long_wavelengths": 2.09, "electronic_permittivity": 4.38, "refractive_index_at_589_nm": 2.2, "refractive_index_at_589_nm_by_polarisation": {"at 7° from c": 2.11, "along b": 2.2, "nearly perpendicular to the bc plane": 2.3}, "birefringence_at_long_wavelengths": 0.167, "birefringence_at_589_nm": 0.193, "abbe_number": 12, "onset_of_direct_absorption_at_1_per_μm_eV": 3.4, "onset_above_band_gap_eV": 0.09, "onset_of_direct_absorption_at_10_per_μm_eV": 3.64, "direct_absorption_at_589_nm_per_μm": 0, "efficiency_of_an_ideal_solar_cell_0.5_μm_thick_by_direct_absorption_percent": 1.7}, "structure": {"cell": {"a": 6.882, "b": 8.118, "c": 7.603, "beta": 116.98}, "sites": [["Ni", "4a", 0, 0, 0], ["Cr", "4e", 0, 0.3297, 0.25], ["O", "4e", 0, 0.8765, 0.25], ["O", "8f", 0.1154, 0.2132, 0.1453], ["O", "8f", 0.1898, 0.4435, 0.4163], ["H", "8f", 0.1292, 0.1966, 0.8007]], "relaxed_in": "r²SCAN+U (U = 2.4 eV on Ni and 1 eV on Cr)", "starting_structure": "a calculated one from the Open Quantum Materials Database"}, "ground_state": {"method": "r²SCAN+U", "program": "dft", "energy_above_hull_meV_per_atom": 0, "magnetic_order": "antiferromagnetic"}, "notes_on_the_results": {"notes": ["Every transition is moved up by 1.00 eV, which makes the least direct gap 3.37 eV, as in HSE06. The band gap in HSE06 is 3.31 eV, and without phonons nothing is absorbed between the two.", "The transition across r²SCAN+U's least direct gap, at the zone-boundary point k = (0.5, 0.5, 0), is forbidden or nearly so: its Kane energy 2|p|²/m is under 0.01 eV. No transition at that point up to 3.0 eV higher has a mean Kane energy of 1 eV.", "The polarisations' onsets lie close together: their spread, from where one reaches 1 per μm to where all do, is 0.07 eV.", "Up to 10 eV, the mean ε₂, smoothed by 0.1 eV, has peaks of 5.4 at 4.2 eV and 5.3 at 6.8 eV."]}, "run_times": {"this_property": ["HSE06 single point with band energies (18 atoms, 45 k-points, bands at 6 k-points, spin-polarised): 30 s on 16 vCPUs (AMD EPYC).", "r²SCAN+U single point with independent-particle optics (18 atoms, 243 k-points, 130 bands, k·p interpolation between the k-points, spin-polarised): 2.2 min on 16 vCPUs (Intel Xeon).", "r²SCAN+U single point with independent-particle optics (18 atoms, 243 k-points, 1 k-point for the optics, 45 empty bands, spin-polarised): 1.7 min on 16 vCPUs (Intel Xeon).", "Together these used 70 vCPU-minutes."]}}